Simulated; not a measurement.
{"formula": "Ba7P3N", "space_group": "Cmcm", "property": "magnetic ground state among collinear orders", "method": {"name": "r²SCAN+rVV10", "program": "dft", "known_error": "On metals with no moment on V to Ni or in an f shell in our tests, it told rightly whether a magnet has a net moment or is an antiferromagnet in 4 of 7, gave moments to 7 of 18 that have no magnetic order, and made weak magnets' moments several times too large. Its competing phases and elements may have used any of our builds. Put on one zero, their energies agreed within 0.13 meV per atom in nine of ten, but about one magnetic run in fifty ended in another state."}, "notes": ["The moments are spins alone, and a site's is that within a sphere whose radius is about 0.4 of its atom's shortest bond.", "A label such as Ba1 counts that element's sites, in the structure's order.", "The polarisation is averaged over about 0.1 eV."], "caution": "Some of these results are doubtful; see the notes after them.", "structure": {"cell": {"a": 14.922, "b": 9.489, "c": 10.712}, "sites": [["Ba", "4c", 0, 0.4188, 0.25], ["Ba", "8g", 0.13, 0.0193, 0.25], ["Ba", "16h", 0.1295, 0.3058, 0.5421], ["P", "4a", 0, 0, 0], ["P", "8g", 0.2049, 0.3255, 0.25], ["N", "4b", 0, 0.5, 0]], "relaxed_in": "r²SCAN+rVV10", "starting_structure": "a calculated one from the Alexandria database"}, "values": {"magnetic_order": "ferromagnetic", "kind_of_order_is_decided_in_this_method": false, "net_moment_μB_per_formula_unit": 1.99, "magnetisation_T": 0.061, "site_moments_μB": {"Ba1": 0.03, "Ba2": 0.05, "Ba3": 0.04}, "spin_polarisation_at_fermi_level_percent": 65, "list_of_orders": [{"order": "parallel spins", "energy_meV_per_magnetic_atom": 0}, {"order": "no moments", "energy_meV_per_magnetic_atom": 20}]}, "ground_state": {"method": "r²SCAN+rVV10", "program": "dft", "energy_above_hull_meV_per_atom": 40}, "notes_on_the_results": {"notes": ["By their coarse meshes of k-points, the list's energies can be several meV off.", "The magnetic order is undecided, since a rougher run with opposed spins, which are slight within the atomic spheres, ended near or below parallel spins and wasn't followed up. The values are for the lowest of the other states. DFT often gives a metal weak moments that the real one lacks, so this one's may not be real.", "No state is clearly lower than this one, of those found from ten collinear starts. The list's distances and energies, per Ba, are from rougher runs with fewer k-points, on the structure relaxed from parallel spins. With the two compared states relaxed and with the full k-points, the best other state lies 11.9 meV per Ba higher. Most of the moment lies outside the spheres of the atoms that count as magnetic, so these energies aren't couplings between those atoms' spins. One rougher run, whose opposed spins are slight within the atomic spheres, ended 1.5 meV per Ba below parallel spins, and isn't counted among the other states. So parallel spins may lead by less or not at all.", "It isn't a half-metal: the minority spin has a gap of 1.18 eV, but the Fermi level lies 0.08 eV above it."]}}